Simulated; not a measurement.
{"material": "amorphous Si₂N₂O", "defect": "Bi in place of Si", "method": "These results are calculated by density functional theory, in the hybrid HSE06 unless a key names another functional. The film is modelled by 6 periodic cells, with no surface, which were chosen from 32 for a low energy, a wide gap and few dangling bonds. First the learned potential PET-MAD-S 1.6 quenched 1 from the melt at about 60 K/ps, with springs to keep hot anions from pairing; learned NEP potentials quenched 5 from the melt at about 4 K/ps and a chosen density, with springs against gas molecules, and the learned PET-MAD-S 1.6 annealed those. r²SCAN then aged each by keeping whichever of over 100 local disturbances lowered it, and r²SCAN+rVV10 relaxed it to zero stress. Plain r²SCAN then relaxed its atoms once more. Each site is a random Si atom of a cell. The film only relaxes about the defect, and isn't melted or annealed with it, so an impurity that was there during growth may be bonded otherwise. Our plane-wave PAW DFT code relaxed each charge at fixed volume and spin, first in r²SCAN (500 eV) from distorted starts and from the neighbouring charges' structures, and then in HSE06 (450 eV) from the best of those, at the k-point (¼, ¼, ¼), with Γ too for the band edges. Spin–orbit coupling and zero-point motion are left out. Charged cells have Kumagai and Oba's correction, and vertical levels that of Gake et al., both in our own code, with the film's dielectric constants from perturbation theory in r²SCAN, at Γ in one to three of its cells.", "known_error": "In our tests, mostly on vacancies, H and main-group guests in oxides and nitrides, a site's thermodynamic level in HSE06 moved by 0.05 eV in VASP at the same structures (root mean square), by 0.2 in a cell four times as large, and by 0.2 with 60% more starts, which moved a mean of six sites by 0.1. Most hardly moved, and a few by 1 eV or more. Those starts moved HSE06's vertical levels by 0.4 eV, and formation energies in both HSE06 and r²SCAN by 0.2, apart from two sites in Si₃N₄. Where we compared them, HSE06's gaps of such cells lay from about 1.5 eV under measured ones (SiO₂ and AlN) to about 1 over (Nb₂O₅), so whether a level near an edge is in a real film's gap isn't settled.", "check_against_measurements": "We found no measured level of an identified defect in an amorphous nitride. In HSE06, eleven vertical levels in amorphous oxides were 0.9 eV from measured absorption, photoemission and detrapping energies (root mean square), which misses our bar of 0.6, though an absorption also has the attraction that these leave out. The error in a change was 1.2 eV, against 2.1 for predicting none. HSE06's thermodynamic levels in two silicate glasses failed against redox potentials in melts: under 80% of pairs were in order, and changes were worse than predicting none. A melt compensates each charge and these cells don't, and the errors follow the defect's charge, by about 1 eV for each unit.", "definitions": "A level is the Fermi level at which two relaxed charges are equal in energy, whatever barrier lies between them. A vertical level keeps the atoms of its first charge, and has no attraction between electron and hole. Each method's edges are its own highest filled and lowest empty levels of the same cell with nothing added. They can be tail states, and they and the film's own traps can lie on the miscoordinated atoms that a fast quench leaves. U is the level at which a charge gains an electron less that at which it loses one. It is given only at sites where every carrier is on or beside the defect, and the spin on the Bi changes in both steps with no bond between anions made or broken, so its mean needn't be the difference of the mean levels. A carrier counts as spread if under about half of it lies in a sphere of 15 atoms' volume. So small a cell can't hold a shallow, hydrogen-like state. A state with no unpaired electron is spin-restricted. Each method has its own state of each charge, which is the lowest that it found, except that one with a spread carrier has to be 0.7 eV lower to count, and one with a carrier trapped elsewhere 0.5 eV. Charges that weren't tried can be lower, as the film itself can trap further carriers. A bond is any contact within 0.45 Å of the covalent radii's sum that no third atom bridges at over 80°. Formation energies have the Fermi level at the method's own valence edge, and exchange atoms with rhombohedral Bi and Si. They leave out what the glass itself gained, where undoing the defect shows a gain. If the Bi held all the change, its formal valence would be the charge plus 4. An atom's spin or share is that in its Voronoi cell.", "charges_tried": ["+1", "0", "−1", "−2"], "site": "6 of 6", "place_angstrom": [2.38, 5.04, 5.22], "bonds_of_the_Si_that_was_there_in_r2scan": "N at 1.71, N at 1.71, N at 1.73, O at 1.75 Å", "the_host_cells_atoms_by_number_of_bonds_in_r2scan": {"N": {"3": 44}, "O": {"2": 20, "3": 2}, "Si": {"4": 42, "5": 2}}, "structure_before_relaxing_made_from_the_r2scan_host": {"lattice_angstrom": [[10.602, 0.083, -0.054], [0.084, 11.062, -0.032], [-0.054, -0.032, 10.816]], "positions_angstrom": {"N1": [1.18, 4.73, 6.43], "N2": [1.58, 5.72, 3.87], "N3": [7.95, 3.45, 2.6], "N4": [6.39, 2.63, 0.89], "N5": [0.71, 10.54, 4.69], "N6": [7.68, 6.04, 6.36], "N7": [5.09, 1.87, 3.32], "N8": [0.5, 0.35, 10.41], "N9": [1.75, 10.67, 7.6], "N10": [3.73, 3.99, 5.15], "N11": [10.57, 3.55, 3.62], "N12": [10.17, 7.51, 6.52], "N13": [0.47, 1.92, 6.33], "N14": [1.13, 6.64, 10.46], "N15": [5.77, 1.3, 9.47], "N16": [9.42, 2.08, 1.14], "N17": [5.32, 9.5, 9.59], "N18": [10.58, 5.58, 1.64], "N19": [3.13, 9.51, 5.32], "N20": [6.38, 7.42, 2.72], "N21": [7.07, 0.59, 7.64], "N22": [2.62, 10.17, 10.61], "N23": [6.09, 7.38, 8.45], "N24": [8.04, 8.15, 4.47], "N25": [5.72, 9.97, 3.44], "N26": [0.22, 8.9, 9.09], "N27": [7.38, 8.5, 0.16], "N28": [8.34, 10.9, 10.56], "N29": [8.08, 9.09, 7.98], "N30": [3.73, 8.57, 7.42], "N31": [8.54, 4.3, 10.58], "N32": [3.04, 10.73, 2.77], "N33": [9.77, 10.49, 6.89], "N34": [2.86, 6.34, 1.61], "N35": [1.71, 4.02, 0.22], "N36": [4.87, 0.29, 1.04], "N37": [4.46, 8.61, 1.33], "N38": [9.27, 6.07, 4.09], "N39": [8.59, 10.11, 2.65], "N40": [3.58, 7.42, 9.87], "N41": [3.68, 2.65, 10.72], "N42": [8.71, 1.93, 9.42], "N43": [9.44, 1.37, 3.97], "N44": [8.12, 6.32, 1.61], "O45": [0.46, 10.69, 2.09], "O46": [4.87, 2.58, 7.28], "O47": [5.35, 7.4, 5.78], "O48": [2.03, 2.79, 8.4], "O49": [5.41, 4.29, 3.02], "O50": [7.57, 10.56, 5.29], "O51": [3.0, 5.02, 9.05], "O52": [4.33, 0.14, 7.2], "O53": [5.16, 5.25, 7.16], "O54": [7.67, 3.92, 7.96], "O55": [6.46, 3.69, 5.6], "O56": [5.51, 6.3, 0.45], "O57": [1.63, 7.01, 8.02], "O58": [2.65, 6.65, 5.86], "O59": [9.03, 3.58, 5.77], "O60": [1.61, 8.43, 3.27], "O61": [1.81, 1.58, 1.53], "O62": [2.93, 3.52, 2.62], "O63": [3.9, 7.56, 3.81], "O64": [10.26, 3.92, 8.35], "O65": [10.0, 8.79, 0.72], "O66": [9.3, 6.73, 10.06], "Si67": [0.99, 6.46, 6.71], "Si68": [0.83, 3.27, 7.41], "Si69": [1.46, 5.56, 0.87], "Si70": [4.6, 0.22, 2.77], "Si71": [0.49, 0.11, 6.39], "Si72": [4.19, 3.35, 3.59], "Si73": [10.58, 5.25, 3.33], "Si74": [7.97, 6.9, 3.22], "Si75": [5.02, 3.87, 6.34], "Si76": [5.09, 8.48, 2.91], "Si77": [1.33, 10.3, 9.33], "Si78": [4.08, 7.1, 0.64], "Si79": [2.56, 2.9, 1.18], "Si80": [10.09, 2.6, 5.0], "Si81": [8.82, 3.58, 9.04], "Si82": [7.42, 0.81, 9.34], "Si83": [8.55, 9.61, 0.88], "Si84": [2.66, 3.58, 9.68], "Si85": [7.76, 4.31, 6.38], "Si86": [2.15, 9.88, 3.95], "Si87": [10.47, 7.86, 10.28], "Si88": [4.6, 8.18, 8.77], "Si89": [8.03, 3.11, 0.84], "Si90": [3.24, 10.12, 6.94], "Si91": [9.8, 8.94, 7.67], "Si92": [5.43, 1.14, 7.81], "Si93": [4.38, 9.95, 0.17], "Si94": [8.05, 10.49, 6.83], "Si95": [1.72, 11.09, 1.07], "Si96": [9.41, 2.57, 2.75], "Si97": [3.81, 7.97, 5.78], "Si98": [6.9, 8.67, 9.28], "Si99": [6.31, 2.99, 2.57], "Si100": [2.34, 6.48, 9.31], "Si101": [8.84, 7.02, 5.48], "Si102": [10.1, 10.91, 3.35], "Si103": [6.14, 6.57, 6.96], "Si104": [2.43, 7.05, 3.11], "Si105": [5.16, 1.74, 0.12], "Si106": [7.42, 9.69, 3.92], "Si107": [9.22, 5.72, 0.52], "Si108": [6.75, 7.16, 1.07], "Si109": [9.57, 1.02, 10.62], "Bi110": [2.38, 5.04, 5.22]}}, "gap_in_hse06_ev": 4.62, "gap_in_r2scan_ev": 3.67, "levels": [{"charges": "+1/0", "above_valence_edge_in_hse06_ev": 1.9, "below_conduction_edge_in_hse06_ev": 2.72, "above_valence_edge_in_r2scan_ev": 1.28}, {"charges": "0/−1", "above_valence_edge_in_hse06_ev": 2.18, "below_conduction_edge_in_hse06_ev": 2.44, "above_valence_edge_in_r2scan_ev": 1.42}, {"charges": "−1/−2", "above_valence_edge_in_hse06_ev": 3.67, "below_conduction_edge_in_hse06_ev": 0.95, "above_valence_edge_in_r2scan_ev": 2.88}], "vertical_levels": [{"from_charge": "+1", "to_charge": "0", "above_valence_edge_in_hse06_ev": 2.79, "below_conduction_edge_in_hse06_ev": 1.83}, {"from_charge": "0", "to_charge": "+1", "above_valence_edge_in_hse06_ev": 1.07, "below_conduction_edge_in_hse06_ev": 3.55}, {"from_charge": "0", "to_charge": "−1", "above_valence_edge_in_hse06_ev": 4.04, "below_conduction_edge_in_hse06_ev": 0.58}, {"from_charge": "−2", "to_charge": "−1", "above_valence_edge_in_hse06_ev": 2.01, "below_conduction_edge_in_hse06_ev": 2.61}], "states_in_hse06": [{"charge": "+1", "unpaired_electrons": 0, "lowest_of_the_charges_tried_at_fermi_levels": "below 1.90 eV", "formation_energy_in_r2scan_ev": 3.46, "correction_included_in_hse06_ev": 0.41, "bonds_of_the_added_Bi": "N at 2.11, N at 2.13 Å", "new_bonds_between_anions": ["N1–N2 at 1.44 Å"], "unpaired_electrons_tried_in_either_method": [0, 2], "starts": {"HSE06": 1, "r²SCAN": 18}, "largest_force_ev_per_angstrom": 0.02, "relaxed_positions_of_atoms_that_moved_over_0.15_angstrom": {"N1": [1.13, 5.48, 5.3], "N2": [1.43, 5.81, 3.93], "N7": [5.22, 1.8, 3.32], "N8": [0.22, 0.72, 9.48], "N10": [3.95, 3.64, 5.26], "N12": [10.13, 7.68, 6.46], "N13": [0.42, 1.72, 6.51], "N14": [1.1, 6.52, 10.37], "N15": [5.72, 1.15, 9.56], "N16": [9.56, 2.01, 1.17], "N19": [3.39, 9.84, 5.26], "N22": [2.43, 10.26, 10.65], "N40": [3.45, 7.34, 9.78], "N41": [3.78, 2.71, 10.88], "N42": [8.37, 2.06, 9.74], "O46": [5.11, 2.71, 7.5], "O48": [2.11, 2.45, 8.7], "O51": [2.97, 4.84, 8.96], "O52": [4.3, 0.33, 7.27], "O54": [7.8, 4.12, 8.01], "O55": [6.71, 3.67, 5.64], "O57": [1.61, 6.47, 7.73], "O58": [2.36, 7.52, 5.54], "O59": [9.24, 3.66, 5.93], "O60": [1.72, 8.56, 3.22], "O61": [1.73, 1.55, 1.21], "O62": [2.92, 3.26, 2.8], "O64": [10.3, 3.42, 8.57], "Si67": [1.08, 6.89, 6.29], "Si68": [0.58, 1.99, 8.33], "Si71": [0.47, -0.05, 6.33], "Si72": [4.28, 3.23, 3.66], "Si75": [5.26, 3.81, 6.34], "Si84": [2.71, 3.5, 9.82], "Si85": [7.92, 4.43, 6.42], "Si89": [8.11, 2.98, 0.77], "Si95": [2.01, 11.04, 1.42], "Si97": [3.87, 8.21, 5.69], "Si100": [2.26, 6.33, 9.18], "Si104": [2.42, 7.1, 3.28], "Bi110": [2.18, 3.96, 6.38]}}, {"charge": "0", "unpaired_electrons": 1, "carriers": "on or beside the defect", "lowest_of_the_charges_tried_at_fermi_levels": "above 1.90 eV and below 2.18 eV", "formation_energy_in_r2scan_ev": 4.74, "bonds_of_the_added_Bi": "N at 2.13, N at 2.19, Si at 3.04 Å", "new_bonds_between_anions": ["N1–N2 at 1.45 Å"], "atoms_with_most_spin": [{"atom": "Bi110", "spin": 0.58}], "unpaired_electrons_tried_in_either_method": [1], "starts": {"HSE06": 1, "r²SCAN": 28}, "largest_force_ev_per_angstrom": 0.023, "relaxed_positions_of_atoms_that_moved_over_0.15_angstrom": {"N1": [1.04, 5.5, 5.26], "N2": [1.44, 5.82, 3.9], "N7": [5.23, 1.81, 3.3], "N8": [0.21, 0.71, 9.48], "N10": [4.03, 3.76, 5.18], "N12": [10.14, 7.66, 6.46], "N13": [0.28, 1.63, 6.59], "N15": [5.69, 1.16, 9.53], "N16": [9.55, 1.99, 1.16], "N19": [3.38, 9.82, 5.27], "N22": [2.42, 10.25, 10.65], "N33": [9.7, 10.37, 6.85], "N40": [3.44, 7.38, 9.79], "N41": [3.76, 2.71, 10.86], "N42": [8.36, 2.05, 9.72], "O46": [5.13, 2.69, 7.41], "O48": [2.08, 2.46, 8.69], "O52": [4.28, 0.32, 7.27], "O54": [7.81, 4.11, 8.0], "O55": [6.74, 3.7, 5.62], "O57": [1.6, 6.54, 7.77], "O58": [2.4, 7.46, 5.54], "O59": [9.28, 3.69, 5.92], "O60": [1.74, 8.56, 3.23], "O61": [1.72, 1.54, 1.21], "O62": [2.92, 3.25, 2.78], "O64": [10.3, 3.42, 8.59], "Si67": [1.09, 6.86, 6.29], "Si68": [0.56, 1.98, 8.32], "Si71": [0.43, -0.08, 6.35], "Si75": [5.28, 3.85, 6.31], "Si80": [10.18, 2.58, 5.12], "Si85": [7.95, 4.43, 6.41], "Si89": [8.11, 2.96, 0.75], "Si95": [2.01, 11.03, 1.42], "Si97": [3.88, 8.19, 5.69], "Si100": [2.26, 6.34, 9.19], "Si104": [2.44, 7.09, 3.28], "Bi110": [2.14, 3.82, 6.14]}}, {"charge": "−1", "unpaired_electrons": 0, "carriers": "on or beside the defect", "lowest_of_the_charges_tried_at_fermi_levels": "above 2.18 eV and below 3.67 eV", "formation_energy_in_r2scan_ev": 6.16, "correction_included_in_hse06_ev": 0.01, "bonds_of_the_added_Bi": "N at 2.14, N at 2.17, N at 2.22, N at 2.46, O at 2.52 Å", "other_minima": [{"uncorrected_energy_over_this_in_hse06_ev": 0.35, "unpaired_electrons": 0}], "unpaired_electrons_tried_in_either_method": [0, 2], "starts": {"HSE06": 2, "r²SCAN": 34}, "largest_force_ev_per_angstrom": 0.032, "relaxed_positions_of_atoms_that_moved_over_0.15_angstrom": {"N1": [1.08, 4.71, 6.58], "N2": [1.38, 5.7, 3.86], "N4": [6.49, 2.52, 0.78], "N7": [5.25, 1.84, 3.23], "N10": [4.11, 3.96, 5.05], "N11": [10.42, 3.58, 3.65], "N38": [9.12, 6.05, 4.09], "N42": [8.61, 1.97, 9.55], "O49": [5.6, 4.27, 2.81], "O55": [6.63, 3.67, 5.62], "O58": [2.44, 6.97, 5.67], "O62": [3.15, 3.49, 2.62], "O64": [10.24, 3.85, 8.52], "Si67": [1.12, 6.44, 6.55], "Si72": [4.49, 3.37, 3.55], "Si73": [10.43, 5.3, 3.29], "Si75": [5.18, 3.85, 6.31], "Si80": [9.95, 2.58, 5.05], "Si89": [8.12, 3.01, 0.73], "Si99": [6.43, 2.91, 2.43], "Si104": [2.36, 7.02, 3.29], "Bi110": [1.98, 3.8, 4.83]}}, {"charge": "−2", "unpaired_electrons": 1, "carriers": "on or beside the defect", "lowest_of_the_charges_tried_at_fermi_levels": "above 3.67 eV", "formation_energy_in_r2scan_ev": 9.05, "correction_included_in_hse06_ev": 0.45, "bonds_of_the_added_Bi": "N at 2.15, N at 2.28, N at 2.58 Å", "atoms_with_most_spin": [{"atom": "Bi110", "spin": 0.61}], "unpaired_electrons_tried_in_either_method": [1], "starts": {"HSE06": 1, "r²SCAN": 30}, "largest_force_ev_per_angstrom": 0.039, "relaxed_positions_of_atoms_that_moved_over_0.15_angstrom": {"N1": [1.25, 4.33, 6.37], "N2": [1.1, 5.99, 4.21], "N7": [5.18, 1.93, 3.2], "N10": [4.04, 3.96, 5.05], "N12": [10.22, 7.4, 6.38], "N13": [0.21, 1.82, 6.5], "N19": [3.26, 9.71, 5.34], "N26": [0.28, 8.78, 9.01], "N33": [9.77, 10.32, 6.85], "N34": [2.68, 6.46, 1.83], "N38": [8.98, 5.92, 4.09], "N40": [3.42, 7.4, 9.85], "O46": [5.05, 2.57, 7.2], "O48": [1.87, 2.69, 8.61], "O49": [5.56, 4.35, 2.82], "O55": [6.64, 3.75, 5.56], "O56": [5.33, 6.36, 0.47], "O57": [1.67, 6.57, 7.67], "O58": [2.67, 6.97, 5.48], "O59": [9.09, 3.68, 5.86], "O60": [1.65, 8.55, 3.41], "O63": [3.96, 7.77, 3.82], "Si67": [1.25, 6.14, 6.08], "Si68": [0.73, 3.22, 7.54], "Si72": [4.38, 3.49, 3.5], "Si73": [10.41, 5.28, 3.4], "Si75": [5.18, 3.88, 6.26], "Si78": [3.88, 7.14, 0.7], "Si91": [9.87, 8.71, 7.55], "Si100": [2.26, 6.38, 9.12], "Si104": [2.32, 7.07, 3.55], "Bi110": [2.36, 2.64, 5.34]}}]}